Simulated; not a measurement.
{"material": "amorphous Si₃N₄", "defect": "Li in place of Si", "method": "These results are calculated by density functional theory, in the hybrid HSE06 unless a key names another functional. The film is modelled by 6 periodic cells, with no surface, which were chosen from 32 for a low energy, a wide gap and few dangling bonds. First learned NEP potentials quenched them from the melt at about 20 K/ps and a chosen density, with springs against gas molecules, and the learned PET-MAD-S 1.6 annealed those. r²SCAN then aged each by keeping whichever of over 100 local disturbances lowered it, and r²SCAN+rVV10 relaxed it to zero stress. Plain r²SCAN then relaxed its atoms once more. Each site is a random Si atom of a cell. The film only relaxes about the defect, and isn't melted or annealed with it, so an impurity that was there during growth may be bonded otherwise. Our plane-wave PAW DFT code relaxed each charge at fixed volume and spin, first in r²SCAN (500 eV) from distorted starts and from the neighbouring charges' structures, and then in HSE06 (450 eV) from the best of those, at Γ. Spin–orbit coupling and zero-point motion are left out. Charged cells have Kumagai and Oba's correction, and vertical levels that of Gake et al., both in our own code, with the film's dielectric constants from perturbation theory in r²SCAN, at Γ in one to three of its cells.", "known_error": "In our tests, mostly on vacancies, H and main-group guests in oxides and nitrides, a site's thermodynamic level in HSE06 moved by 0.05 eV in VASP at the same structures (root mean square), by 0.2 in a cell four times as large, and by 0.2 with 60% more starts, which moved a mean of six sites by 0.1. Most hardly moved, and a few by 1 eV or more. Those starts moved HSE06's vertical levels by 0.4 eV, and formation energies in both HSE06 and r²SCAN by 0.2, apart from two sites in Si₃N₄. Where we compared them, HSE06's gaps of such cells lay from about 1.5 eV under measured ones (SiO₂ and AlN) to about 1 over (Nb₂O₅), so whether a level near an edge is in a real film's gap isn't settled.", "check_against_measurements": "We found no measured level of an identified defect in an amorphous nitride. In HSE06, eleven vertical levels in amorphous oxides were 0.9 eV from measured absorption, photoemission and detrapping energies (root mean square), which misses our bar of 0.6, though an absorption also has the attraction that these leave out. The error in a change was 1.2 eV, against 2.1 for predicting none. HSE06's thermodynamic levels in two silicate glasses failed against redox potentials in melts: under 80% of pairs were in order, and changes were worse than predicting none. A melt compensates each charge and these cells don't, and the errors follow the defect's charge, by about 1 eV for each unit.", "definitions": "A level is the Fermi level at which two relaxed charges are equal in energy, whatever barrier lies between them. A vertical level keeps the atoms of its first charge, and has no attraction between electron and hole. Each method's edges are its own highest filled and lowest empty levels of the same cell with nothing added. They can be tail states, and they and the film's own traps can lie on the miscoordinated atoms that a fast quench leaves. U is the level at which a charge gains an electron less that at which it loses one. It is given only at sites where every carrier is on or beside the defect, and the spin on the Li changes in both steps with no bond between anions made or broken, so its mean needn't be the difference of the mean levels. A carrier counts as spread if under about half of it lies in a sphere of 15 atoms' volume. So small a cell can't hold a shallow, hydrogen-like state. A state with no unpaired electron is spin-restricted. Each method has its own state of each charge, which is the lowest that it found, except that one with a spread carrier has to be 0.7 eV lower to count, and one with a carrier trapped elsewhere 0.5 eV. Charges that weren't tried can be lower, as the film itself can trap further carriers. A bond is any contact within 0.45 Å of the covalent radii's sum that no third atom bridges at over 80°. Formation energies have the Fermi level at the method's own valence edge, and exchange atoms with bcc Li and Si. They leave out what the glass itself gained, where undoing the defect shows a gain. If the Li held all the change, its formal valence would be the charge plus 4. An atom's spin or share is that in its Voronoi cell.", "charges_tried": ["−1", "−2", "−3"], "site": "4 of 6", "place_angstrom": [5.5, 5.11, 2.94], "bonds_of_the_Si_that_was_there_in_r2scan": "N at 1.70, N at 1.71, N at 1.71, N at 1.73 Å", "the_host_cells_atoms_by_number_of_bonds_in_r2scan": {"N": {"2": 3, "3": 56, "4": 5}, "Si": {"4": 46, "5": 2}}, "structure_before_relaxing_made_from_the_r2scan_host": {"lattice_angstrom": [[10.895, -0.11, -0.23], [-0.111, 10.593, 0.037], [-0.231, 0.037, 10.568]], "positions_angstrom": {"N1": [8.18, 4.23, 0.93], "N2": [6.52, 0.1, 9.46], "N3": [7.82, 9.2, 4.79], "N4": [3.16, 2.53, 0.58], "N5": [0.16, 4.86, 8.09], "N6": [5.73, 0.32, 6.84], "N7": [5.23, 3.56, 2.25], "N8": [5.9, 0.13, 4.06], "N9": [1.57, 10.33, 7.78], "N10": [7.11, 6.58, 0.59], "N11": [5.29, 4.15, 7.15], "N12": [2.09, 9.65, 10.44], "N13": [7.27, 9.54, 2.02], "N14": [4.32, 7.58, 6.56], "N15": [3.23, 3.65, 5.17], "N16": [2.48, 4.24, 2.72], "N17": [7.47, 2.34, 8.16], "N18": [1.25, 0.19, 2.22], "N19": [9.86, 2.35, 6.88], "N20": [9.54, 6.27, 9.98], "N21": [8.59, 1.46, 0.4], "N22": [4.88, 6.47, 9.06], "N23": [1.02, 7.09, 6.51], "N24": [9.58, 3.28, 4.01], "N25": [4.81, 5.26, 4.49], "N26": [6.9, 1.74, 2.34], "N27": [1.92, 1.7, 6.45], "N28": [6.91, 8.38, 7.76], "N29": [8.71, 10.39, 7.96], "N30": [4.51, 9.2, 8.72], "N31": [4.66, 8.19, 0.63], "N32": [4.71, 6.1, 1.79], "N33": [8.92, 7.16, 2.11], "N34": [7.29, 5.13, 8.63], "N35": [2.18, 9.92, 4.8], "N36": [9.76, 3.53, 9.56], "N37": [10.87, 2.75, 1.55], "N38": [7.17, 5.26, 3.31], "N39": [8.37, 8.78, 10.25], "N40": [5.85, 2.62, 10.38], "N41": [7.79, 4.11, 5.99], "N42": [1.22, 1.8, 4.05], "N43": [1.27, 2.48, 8.97], "N44": [5.33, 8.03, 3.6], "N45": [9.33, 7.93, 6.5], "N46": [3.6, 4.05, 9.38], "N47": [-0.28, 8.82, 8.97], "N48": [2.66, 8.55, 2.48], "N49": [1.31, 4.8, 0.21], "N50": [10.42, 10.21, 5.78], "N51": [2.99, 6.85, 4.39], "N52": [9.47, 0.51, 3.03], "N53": [5.72, 2.46, 4.88], "N54": [2.82, 5.52, 7.28], "N55": [0.02, 5.5, 2.73], "N56": [2.38, 7.81, 8.79], "N57": [3.78, 1.49, 3.0], "N58": [8.13, 1.24, 5.53], "N59": [3.88, 1.31, 8.79], "N60": [9.49, 5.95, 4.81], "N61": [0.95, 4.51, 5.32], "N62": [0.29, 7.95, 4.06], "N63": [0.25, 8.2, 1.18], "N64": [6.75, 6.78, 5.57], "Si65": [7.53, 9.54, 8.91], "Si66": [2.08, 3.61, 10.06], "Si67": [6.29, 0.96, 5.51], "Si68": [5.27, 7.87, 7.98], "Si69": [10.62, 7.15, 2.35], "Si70": [8.03, 5.71, 1.96], "Si71": [4.94, 7.01, 5.02], "Si72": [5.34, 6.65, 0.23], "Si73": [1.35, 0.1, 6.06], "Si74": [7.65, 8.09, 6.18], "Si75": [7.79, 5.53, 4.99], "Si76": [4.2, 5.05, 8.19], "Si77": [5.13, 0.16, 8.33], "Si78": [10.46, 7.28, 5.35], "Si79": [6.63, 3.06, 1.33], "Si80": [-0.21, 3.17, 8.38], "Si81": [4.85, 3.74, 5.55], "Si82": [8.1, 0.59, 1.91], "Si83": [1.75, 2.88, 5.28], "Si84": [2.38, 0.58, 3.5], "Si85": [2.02, 8.28, 4.08], "Si86": [7.11, 1.65, 9.69], "Si87": [3.44, 8.7, 9.91], "Si88": [10.62, 5.05, 9.49], "Si89": [6.99, 3.97, 7.55], "Si90": [8.9, 2.9, 5.45], "Si91": [9.89, 9.35, 7.28], "Si92": [9.53, 2.9, 0.5], "Si93": [7.93, 5.56, 10.0], "Si94": [7.91, 8.21, 1.15], "Si95": [9.12, -0.08, 4.68], "Si96": [0.98, 4.37, 1.87], "Si97": [1.35, 9.15, 8.96], "Si98": [4.19, 7.75, 2.26], "Si99": [2.68, 7.22, 7.19], "Si100": [3.54, 2.98, 2.14], "Si101": [11.0, 1.32, 2.58], "Si102": [2.93, 5.1, 4.26], "Si103": [5.48, 1.63, 3.37], "Si104": [6.51, 9.3, 3.63], "Si105": [1.56, 9.36, 1.39], "Si106": [1.18, 5.39, 6.84], "Si107": [2.27, 1.35, 8.1], "Si108": [10.42, 4.69, 4.07], "Si109": [8.53, 1.32, 7.27], "Si110": [9.9, 7.98, 10.1], "Si111": [4.21, 2.55, 9.93], "Li112": [5.5, 5.11, 2.94]}}, "gap_in_hse06_ev": 4.14, "gap_in_r2scan_ev": 3.26, "levels": [{"charges": "−1/−2", "above_valence_edge_in_hse06_ev": 2.62, "below_conduction_edge_in_hse06_ev": 1.52, "above_valence_edge_in_r2scan_ev": 1.83, "notes_on_hse06": ["Here the spin changes on the atoms beside the Li, and hardly on the Li itself."]}, {"charges": "−2/−3", "above_valence_edge_in_hse06_ev": 1.84, "below_conduction_edge_in_hse06_ev": 2.3, "above_valence_edge_in_r2scan_ev": 1.29, "notes_on_hse06": ["Here the spin changes on the atoms beside the Li, and hardly on the Li itself."]}, {"charges": "−1/−3", "above_valence_edge_in_hse06_ev": 2.23, "below_conduction_edge_in_hse06_ev": 1.91, "above_valence_edge_in_r2scan_ev": 1.56}], "vertical_levels": [{"from_charge": "−2", "to_charge": "−3", "above_valence_edge_in_hse06_ev": 3.49, "below_conduction_edge_in_hse06_ev": 0.65}], "states_in_hse06": [{"charge": "−1", "unpaired_electrons": 0, "carriers": "on or beside the defect", "lowest_of_the_charges_tried_at_fermi_levels": "below 2.23 eV", "formation_energy_in_r2scan_ev": 3.61, "correction_included_in_hse06_ev": 0.31, "bonds_of_the_added_Li": "N at 1.84, N at 1.89, N at 1.90, N at 2.00 Å", "new_bonds_between_anions": ["N7–N32 at 1.45 Å"], "other_minima": [{"uncorrected_energy_over_this_in_hse06_ev": 0.8, "unpaired_electrons": 0}], "unpaired_electrons_tried_in_either_method": [0, 2], "starts": {"HSE06": 2, "r²SCAN": 22}, "largest_force_ev_per_angstrom": 0.023, "relaxed_positions_of_atoms_that_moved_over_0.15_angstrom": {"N7": [5.12, 3.95, 1.91], "N10": [6.99, 6.81, 0.35], "N15": [3.28, 3.73, 4.97], "N18": [1.14, 0.3, 2.15], "N23": [1.18, 7.09, 6.37], "N25": [4.88, 5.38, 4.56], "N26": [6.75, 1.83, 2.32], "N30": [4.61, 9.06, 8.94], "N31": [4.3, 7.65, 0.81], "N32": [4.78, 5.28, 1.42], "N38": [7.6, 5.08, 3.45], "N48": [2.74, 9.04, 2.55], "N51": [2.86, 6.89, 3.7], "N55": [-0.25, 5.45, 2.72], "N60": [9.66, 5.91, 4.99], "N61": [0.92, 4.39, 5.44], "N64": [6.95, 6.76, 5.64], "Si70": [8.66, 5.41, 2.27], "Si71": [5.3, 6.95, 5.11], "Si72": [5.31, 6.34, 0.21], "Si75": [7.95, 5.47, 5.04], "Si79": [6.58, 3.23, 1.33], "Si85": [1.95, 8.42, 4.01], "Si87": [3.42, 8.47, 9.99], "Si93": [7.83, 5.71, 10.08], "Si98": [3.95, 7.76, 2.52], "Si102": [3.22, 5.16, 3.97], "Si108": [10.46, 4.6, 4.23], "Li112": [5.88, 5.49, 2.95]}}, {"charge": "−2", "unpaired_electrons": 1, "carriers": "on or beside the defect", "formation_energy_in_r2scan_ev": 5.44, "correction_included_in_hse06_ev": 1.02, "bonds_of_the_added_Li": "N at 1.90, N at 1.92, N at 2.00, N at 2.12 Å", "atoms_with_most_spin": [{"atom": "N32", "spin": 0.59, "from_the_added_atom_angstrom": 2.1, "bonds": "Si at 1.74, Si at 1.79, Li at 2.12 Å"}, {"atom": "N31", "spin": 0.31, "from_the_added_atom_angstrom": 3.8, "bonds": "Si at 1.71, Si at 1.74, Si at 1.92 Å"}], "other_minima": [{"uncorrected_energy_over_this_in_hse06_ev": 0.47, "unpaired_electrons": 1, "carriers": "some trapped elsewhere in the film"}], "unpaired_electrons_tried_in_either_method": [1], "starts": {"HSE06": 3, "r²SCAN": 13}, "largest_force_ev_per_angstrom": 0.021, "relaxed_positions_of_atoms_that_moved_over_0.15_angstrom": {"N10": [7.0, 6.72, 0.43], "N15": [3.27, 3.73, 5.04], "N32": [4.33, 6.11, 1.48], "N34": [7.25, 5.03, 8.78], "N38": [7.54, 5.08, 3.44], "N48": [2.68, 8.79, 2.47], "N51": [2.88, 6.84, 3.9], "N55": [-0.24, 5.43, 2.73], "N60": [9.63, 5.9, 4.97], "N61": [0.9, 4.37, 5.48], "N64": [6.91, 6.76, 5.62], "Si70": [8.66, 5.37, 2.3], "Si71": [5.26, 6.95, 5.04], "Si93": [7.83, 5.62, 10.13], "Si98": [4.0, 7.6, 2.42], "Si102": [3.2, 5.15, 4.04], "Si108": [10.46, 4.6, 4.24], "Li112": [5.75, 5.3, 2.83]}}, {"charge": "−3", "unpaired_electrons": 0, "lowest_of_the_charges_tried_at_fermi_levels": "above 2.23 eV", "formation_energy_in_r2scan_ev": 6.73, "correction_included_in_hse06_ev": 2.14, "bonds_of_the_added_Li": "N at 1.85, N at 1.90, N at 1.91, N at 1.92 Å", "other_minima": [{"uncorrected_energy_over_this_in_hse06_ev": 0.12, "unpaired_electrons": 0}], "unpaired_electrons_tried_in_either_method": [0], "starts": {"HSE06": 2, "r²SCAN": 9}, "largest_force_ev_per_angstrom": 0.011, "relaxed_positions_of_atoms_that_moved_over_0.15_angstrom": {"N7": [5.18, 3.35, 2.31], "N32": [4.45, 6.08, 1.6], "N38": [7.36, 5.11, 3.39], "N51": [2.9, 6.82, 4.28], "N61": [0.84, 4.37, 5.48], "Si71": [5.12, 6.96, 5.0], "Si102": [3.17, 5.14, 4.11]}}]}